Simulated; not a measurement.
{"formula": "Co3O2F4", "space_group": "P-1", "property": "band gap", "method": {"name": "HSE06, without phonons or spin–orbit coupling", "program": "dft", "known_error": "In our tests on 44 magnetic insulators of 3d metals, HSE06 missed the measured gap, mostly an edge of absorption, by 0.7 eV on average, and was usually too wide."}, "notes": ["The least direct gap is taken within one spin.", "HSE06 can hold up moments and open a false gap in a compound that is really a metal, as many with one d electron or a mixed valence are.", "Coordinates of k are in the reciprocal axes of the conventional cell.", "The remaining notes are on the crystal's structure and ground state.", "r²SCAN+U can choose the wrong magnetic order, or give one to a crystal that really has none."], "caution": "Some of these results are doubtful; see the notes after them.", "values": {"band_gap_eV": 1.44, "gap_type": "indirect", "valence_top_at": "Γ", "conduction_bottom_at": "zone-boundary point k = (0.5, 0, 0.5)", "least_direct_gap_eV": 1.55, "least_direct_gap_at": "zone-boundary point k = (0.5, 0.5, 0)", "sizes_of_the_largest_moments_within_atomic_spheres_μB": {"Co": 2.96, "O": 0.21}}, "structure": {"cell": {"a": 5.522, "b": 5.534, "c": 7.185, "alpha": 72.49, "beta": 73.39, "gamma": 72.41}, "sites": [["Co", "1a", 0, 0, 0], ["Co", "1b", 0, 0, 0.5], ["Co", "2i", 0.3111, 0.3146, 0.1554], ["Co", "2i", 0.3055, 0.3704, 0.6774], ["O", "2i", 0.0286, 0.6661, 0.6608], ["O", "2i", 0.2387, 0.2264, 0.9674], ["F", "2i", 0.0954, 0.1161, 0.7003], ["F", "2i", 0.3074, 0.6899, 0.994], ["F", "2i", 0.3781, 0.9477, 0.3416], ["F", "2i", 0.4247, 0.4261, 0.3612]], "relaxed_in": "r²SCAN+U (U = 2.3 eV on Co)", "starting_structure": "a calculated one from the Materials Project"}, "ground_state": {"method": "r²SCAN+U", "program": "dft", "energy_above_hull_meV_per_atom": 95, "band_gap_eV": 0.0, "magnetic_order": "ferrimagnetic", "kind_of_order_is_decided_in_this_method": false}, "notes_on_the_results": {"notes": ["Both edges belong to the majority spin.", "HSE06's run for the gap ends with other moments than the ground state's: the net moment per formula unit goes from 1.00 to 0.00 μB.", "The structure was relaxed as a metal's, since r²SCAN+U leaves it no gap.", "The remaining notes are on the crystal's structure and ground state.", "Another structure of this formula, one from the Materials Project in space group Pmn2_1, lies 17 meV per atom below the crystal.", "The crystal comes out as a metal with its U, which suits insulators: a U favours moments, and an order of charges or orbitals that would open a gap can be missed."]}, "run_times": {"this_property": ["HSE06 single point with band energies, 2 runs (18 atoms, 80 k-points, spin-polarised): 5.1 min (bands at 7 k-points) and 5.1 min (bands at 5 k-points) on 16 vCPUs (Intel Xeon)."]}}